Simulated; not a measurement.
{"title": "SbH₃(g) → SbH₂* + H*, at two bonded surface atoms (bare Ga and bare Sb) on GaSb(110)", "sort": "dissociative adsorption", "process": "epitaxy on GaSb from the vapour, or its doping, pretreatment or contamination", "equation": "SbH₃(g) → SbH₂* + H*", "surface": "GaSb(110): unreconstructed, and the face of cleavage rather than the usual one of growth. It is clean. The site is two bonded surface atoms (Ga and Sb), which are bare. In the equation, * marks a group on the surface.", "molecules": ["stibine"], "series": [{"series": "dissociative adsorption, as the reaction changes (crystal: GaSb; face: (110); cover of the other sites: none; at two bonded surface atoms (bare Ga and bare Sb))", "what_changes": "the reaction", "here": "SbH₃(g) → SbH₂* + H*"}, {"series": "dissociative adsorption, as the crystal changes (reaction: SbH₃(g) → SbH₂* + H*; face: (110); cover of the other sites: none; site: two bonded surface atoms)", "what_changes": "the crystal", "here": "GaSb, at two bonded surface atoms (bare Ga and bare Sb)"}], "method": {"slab": "The slab has 5 atomic layers, and was built at the bulk's r²SCAN+rVV10 lattice constants. Its lowest layer is held, as is the underside's ending of H. The top's reconstruction and cover were chosen, and weren't tested against others. For this record DFT relaxed all but the 24 held atoms of the slab's 72 (Ga₃₀Sb₃₀H₁₂), in a periodic cell of 12.95 by 12.21 Å at 90° (1.58 nm²) that is 27.5 Å high.", "dft": "Plane-wave PAW DFT in our DFT code, with a cutoff of 510 eV (around which the plane waves fade out), a 2×2 mesh of k-points shifted from Γ by 0.5 and 0.5 of a step, Gaussian smearing of 0.02 eV and a dipole correction. Each gas is one molecule in a box, at the same cutoff. Structures were converged on r²SCAN+rVV10's own forces, to 0.03 eV/Å unless a doubt says otherwise, by our optimiser, in which a learned potential only chooses the next point. Each energy is then a single point with a search for lower electronic states, magnetic ones included. The values in HSE06-D3(BJ), rev-vdW-DF2, RPBE and ωB97M-V are such single points on r²SCAN+rVV10's structures, and not those methods' own minima or saddles. RPBE has no dispersion term, so can put a state that dispersion binds, as it does a large adsorbed molecule, far too high.", "search": "Paths were searched with the potential PET-MAD (PET-MAD-S 1.6, learned from r²SCAN without spin), with D3(BJ) added. From 2 choices of reacting atoms it relaxed 106 poses with the bonds half made, tried to climb from 16 of them to saddles, and drove the bonds from 10 other starts, and found 15 paths, repeats included. The choices were of these sorts: SbH₂ goes to the Ga atom and H to the Sb atom; SbH₂ goes to the Sb atom and H to the Ga atom. 2 of the lowest paths were then tried in DFT. The record gives one that runs downhill from the gas if there is one, and otherwise the lowest, preferring those without side reactions. Each saddle has a negative curvature in DFT, and was followed down on both sides. A lower path, or another reaction altogether, may exist. Any barrier between the gas and the path's start wasn't searched for in DFT.", "zero_point_terms": "They are harmonic, from the vibrations of 10 atoms at and around the reacting bonds, with all the others held. Each is for r²SCAN+rVV10's own states, and needn't suit a method whose value is between others.", "warnings": "The optimiser's points go through the program's interface for dynamics, which can warn of a trajectory's energy whenever the search jumps to an unrelated structure. A real change of electronic state at a given structure shows against its single point, and is then listed as a doubt."}, "known_errors": ["This sort of step missed our check against measurements. Against 3 measured activation energies of hydrides' and HCl's sticking on Si(001) and Ge(001), with zero-point terms added and the lowest of our mechanisms for each, r²SCAN+rVV10 was off by 0.33 eV on average (98% of their mean size), and too low in each. On the same structures the error was 0.26 eV (77%) in HSE06-D3(BJ), 0.21 eV (62%) in rev-vdW-DF2, 0.19 eV (57%) in RPBE. An apparent activation energy of sticking is only a rough measure of the saddle's energy from the gas.", "In 94 random steps of this kind, a second search with two to four times the tries found a path more than 0.1 eV lower, or one with no barrier, in 6, where barriers averaged 1.0 eV. Six slower ones hadn't ended, and neither search can find a mechanism that wasn't among its routes.", "On our structures, mostly of non-metals, VASP's single points repeated 133 of r²SCAN+rVV10's barriers to 0.008 eV on average (1% of their mean size), and 159 reaction energies to 0.012 eV (1%). A finer k-mesh moved such values by under 0.01 eV on average (under 1%), and by 0.17 eV at most.", "Energies are electronic ones, extrapolated to no smearing, with no zero-point, thermal or entropy terms and no spin–orbit coupling. They hold for this slab and coverage, and the slab's size wasn't varied for this case."], "reacting_bonds": {"site_and_mechanism": "SbH₂ goes to the Ga atom and H to the Sb atom", "bonds_to_form": ["Sb73–Ga8", "H74–Sb4"], "bonds_to_break": ["Sb73–H74"]}, "outcome": "One saddle was found on the path.", "values": [{"quantity": "barrier", "definition": "The energy of the saddle less that of the adsorbed complex. The path itself starts 0.18 eV above the latter, and no barrier between those two was calculated.", "eV": {"r²SCAN+rVV10": 0.81, "HSE06-D3(BJ)": 0.9, "rev-vdW-DF2": 0.72, "RPBE": 0.76, "ωB97M-V": 1.13}, "agreement": "The slab's 4 methods with dispersion span 0.41 eV, or 51% of r²SCAN+rVV10's value.", "zero_point_term_to_add_eV": {"r²SCAN+rVV10": -0.07}}, {"quantity": "saddle's energy from the gas", "definition": "The energy of the saddle less that of the reactants apart. It's negative where the saddle lies below the gas's level.", "eV": {"r²SCAN+rVV10": 0.18, "HSE06-D3(BJ)": 0.02, "rev-vdW-DF2": 0.24, "RPBE": 0.73, "ωB97M-V": 0.45}, "agreement": "The slab's 4 methods with dispersion agree on the sign, and span 0.43 eV, or 239% of r²SCAN+rVV10's value. RPBE, without dispersion, has the same sign as r²SCAN+rVV10.", "zero_point_term_to_add_eV": {"r²SCAN+rVV10": -0.02}}, {"quantity": "reverse barrier", "definition": "The energy of the saddle less that of the path's end.", "eV": {"r²SCAN+rVV10": 0.59, "HSE06-D3(BJ)": 0.64, "rev-vdW-DF2": 0.55, "RPBE": 0.53, "ωB97M-V": 0.89}, "agreement": "The slab's 4 methods with dispersion span 0.34 eV, or 58% of r²SCAN+rVV10's value.", "zero_point_term_to_add_eV": {"r²SCAN+rVV10": -0.04}}, {"quantity": "adsorption energy", "definition": "The energy of the adsorbed complex less that of the reactants apart. It's negative where the gas binds, before it reacts. Only places near the reacting sites were searched.", "eV": {"r²SCAN+rVV10": -0.64, "HSE06-D3(BJ)": -0.88, "rev-vdW-DF2": -0.49, "RPBE": -0.02, "ωB97M-V": -0.68}, "agreement": "The slab's 4 methods with dispersion agree on the sign, and span 0.39 eV, or 61% of r²SCAN+rVV10's value.", "zero_point_term_to_add_eV": {"r²SCAN+rVV10": 0.05}}, {"quantity": "reaction energy", "definition": "The energy of the path's end less that of the reactants apart. It's negative where the step releases energy. The product is the minimum in which this path ends, and may not be the lowest.", "eV": {"r²SCAN+rVV10": -0.41, "HSE06-D3(BJ)": -0.62, "rev-vdW-DF2": -0.31, "RPBE": 0.2, "ωB97M-V": -0.44}, "agreement": "The slab's 4 methods with dispersion agree on the sign, and span 0.31 eV, or 76% of r²SCAN+rVV10's value. RPBE, without dispersion, has the opposite sign to r²SCAN+rVV10.", "zero_point_term_to_add_eV": {"r²SCAN+rVV10": 0.02}}, {"quantity": "reaction energy to the lowest product found", "definition": "The same equation's energy, to the lowest product of a separate search over sites and conformers, which a learned potential proposed and DFT relaxed. No path to that product was calculated. This case's series take this value. Its route or site, before it relaxed: SbH₂ goes to the Sb atom and H to the Ga atom. In it Sb4 is bonded to Ga7, Ga16, Ga8 and Sb73; Ga8 is bonded to H74, Sb5, Sb20 and Sb4; Sb73 is bonded to H76, H75 and Sb4; H74 is bonded to Ga8.", "eV": {"r²SCAN+rVV10": -1.0, "HSE06-D3(BJ)": -1.24, "rev-vdW-DF2": -0.83, "RPBE": -0.28, "ωB97M-V": -1.04}, "agreement": "The slab's 4 methods with dispersion agree on the sign, and span 0.41 eV, or 41% of r²SCAN+rVV10's value. RPBE, without dispersion, has the same sign as r²SCAN+rVV10."}], "rate_constants": {"about": "log₁₀ of rates in s⁻¹ over one saddle at one site, by harmonic transition-state theory. Each takes its method's energies, and r²SCAN+rVV10's quantum vibrations of the atoms that the zero-point terms cover, with those under 50 cm⁻¹ raised to that. The spread is that of the methods with dispersion. It isn't the whole error, since tunnelling, other paths, anharmonic motion and the other atoms' entropy are left out. None is given where a barrier is too low for the theory, or from a molecule that the method binds by under 3kT. They haven't been checked against measurements, and aren't rates of growth or etching.", "tables": [{"of": "From the gas over the saddle. It's for a free site and an ideal gas at 1 Torr, and holds while adsorbed molecules mostly desorb again. None is given where they would mostly fill the site.", "rates": [{"celsius": 400, "log10_per_second": {"r²SCAN+rVV10": 0.9, "HSE06-D3(BJ)": 2.1, "rev-vdW-DF2": 0.4, "RPBE": -3.3, "ωB97M-V": -1.2}, "spread_in_decades": 3.3}, {"celsius": 550, "log10_per_second": {"r²SCAN+rVV10": 1.2, "HSE06-D3(BJ)": 2.2, "rev-vdW-DF2": 0.9, "RPBE": -2.2, "ωB97M-V": -0.4}, "spread_in_decades": 2.6}, {"celsius": 700, "log10_per_second": {"r²SCAN+rVV10": 1.5, "HSE06-D3(BJ)": 2.3, "rev-vdW-DF2": 1.2, "RPBE": -1.4, "ωB97M-V": 0.1}, "spread_in_decades": 2.2}]}, {"of": "From the adsorbed complex over the saddle. The molecule can desorb instead, so this doesn't rank gases by how readily they react.", "rates": [{"celsius": 400, "log10_per_second": {"r²SCAN+rVV10": 7.0, "HSE06-D3(BJ)": 6.4, "rev-vdW-DF2": 7.7, "RPBE": null, "ωB97M-V": 4.6}, "spread_in_decades": 3.1}, {"celsius": 550, "log10_per_second": {"r²SCAN+rVV10": 8.1, "HSE06-D3(BJ)": 7.6, "rev-vdW-DF2": 8.6, "RPBE": null, "ωB97M-V": 6.1}, "spread_in_decades": 2.5}, {"celsius": 700, "log10_per_second": {"r²SCAN+rVV10": 8.8, "HSE06-D3(BJ)": 8.4, "rev-vdW-DF2": 9.3, "RPBE": null, "ωB97M-V": 7.1}, "spread_in_decades": 2.2}]}, {"of": "Backwards from the path's end over the saddle.", "rates": [{"celsius": 400, "log10_per_second": {"r²SCAN+rVV10": 8.6, "HSE06-D3(BJ)": 8.2, "rev-vdW-DF2": 8.9, "RPBE": 9.0, "ωB97M-V": 6.3}, "spread_in_decades": 2.6}, {"celsius": 550, "log10_per_second": {"r²SCAN+rVV10": 9.3, "HSE06-D3(BJ)": 9.0, "rev-vdW-DF2": 9.6, "RPBE": 9.7, "ωB97M-V": 7.5}, "spread_in_decades": 2.1}, {"celsius": 700, "log10_per_second": {"r²SCAN+rVV10": 9.9, "HSE06-D3(BJ)": 9.6, "rev-vdW-DF2": 10.1, "RPBE": 10.2, "ωB97M-V": 8.3}, "spread_in_decades": 1.8}]}]}, "states": {"about": "All of these are r²SCAN+rVV10's, unless a key names another method. An atom's number is its place in the cell, and a bonded neighbour is any atom within about 1.3 times the sum of the covalent radii, which at a saddle can be a mere contact. Energies count from the surface before the step, with any arriving gas far away. An imaginary wavenumber is from DFT's curvature along a direction that the optimiser's model gave, so its size is a lower limit. Stiff vibrations are the harmonic ones above 1300 cm⁻¹, of the atoms around the reacting bonds alone. A slab's gap and edges are those of the whole thin slab at its k-points, surface states and underside included, so they aren't the material's own. Those points omit Γ, so they can overstate even the slab's gap, and serve only to compare states. Where a molecule has no bound empty level, its LUMO is a state of its box. The dipole is the whole cell's, and is positive where its positive end is on top.", "in_order": [{"state": "the surface before the step", "is": "a minimum", "bonded_neighbours_Å": {"Sb4": "Ga7 2.63, Ga8 2.63, Ga16 2.67", "Ga8": "Sb20 2.61, Sb5 2.63, Sb4 2.63"}, "bader_charges_e": {"Sb4": -0.29, "Ga8": 0.33}, "gap_eV": {"r²SCAN+rVV10": 1.35, "HSE06-D3(BJ)": 1.69}, "band_edges_from_the_vacuum_eV": {"r²SCAN+rVV10": {"highest_filled": -5.06, "lowest_empty": -3.72}, "HSE06-D3(BJ)": {"highest_filled": -5.2, "lowest_empty": -3.51}}, "dipole_e_Å": 0.03}, {"state": "the arriving gas", "is": "a molecule of SbH₃", "lengths_Å": {"Sb73–H74": 1.71}, "stiff_vibrations_per_cm": [1952, 1958, 1958], "bonded_neighbours_Å": {"Sb73": "H76 1.71, H75 1.71, H74 1.71", "H74": "Sb73 1.71"}, "bader_charges_e": {"Sb73": 0.95, "H74": -0.32}, "homo_lumo_gap_eV": {"r²SCAN+rVV10": 6.06, "HSE06-D3(BJ)": 6.45}}, {"state": "the adsorbed complex", "is": "a minimum off the path, the lowest that was found with the gas whole, which may lie at another site", "energy_eV": -0.64, "lengths_Å": {"Sb73–H74": 1.7, "Sb73–Ga8": 2.85, "Sb73–Sb4": 3.92}, "stiff_vibrations_per_cm": [1960, 1973, 2003], "bonded_neighbours_Å": {"Sb4": "Ga7 2.62, Ga16 2.65, Ga8 2.66", "Ga8": "Sb20 2.62, Sb5 2.66, Sb4 2.66, Sb73 2.85", "Sb73": "H75 1.69, H76 1.70, H74 1.70, Ga8 2.85", "H74": "Sb73 1.70"}, "bader_charges_e": {"Sb4": -0.32, "Ga8": 0.33, "Sb73": 0.97, "H74": -0.29, "sum over the atoms from the gas": 0.12}, "gap_eV": {"r²SCAN+rVV10": 1.37, "HSE06-D3(BJ)": 1.72}, "dipole_e_Å": 0.27}, {"state": "the path's start", "is": "a minimum", "energy_eV": -0.46, "lengths_Å": {"Sb73–Ga8": 3.48, "H74–Sb4": 3.69, "Sb73–H74": 1.76}}, {"state": "the saddle", "is": "a saddle", "energy_eV": 0.18, "lengths_Å": {"Sb73–Ga8": 2.81, "H74–Sb4": 2.1, "Sb73–H74": 2.26}, "angles_deg": {"H74–Sb73–Ga8": 37, "Sb73–H74–Sb4": 161}, "imaginary_wavenumber_per_cm": 460, "stiff_vibrations_per_cm": [1329, 1907, 1922], "bonded_neighbours_Å": {"Sb4": "H74 2.10, Ga7 2.63, Ga16 2.67, Ga8 2.91", "Ga8": "H74 1.71, Sb20 2.60, Sb5 2.62, Sb73 2.81, Sb4 2.91", "Sb73": "H75 1.71, H76 1.72, Ga8 2.81", "H74": "Ga8 1.71, Sb4 2.10"}, "bader_charges_e": {"Sb4": -0.15, "Ga8": 0.38, "Sb73": 0.64, "H74": -0.29, "sum over the atoms from the gas": -0.27}, "gap_eV": {"r²SCAN+rVV10": 1.37, "HSE06-D3(BJ)": 1.72}, "dipole_e_Å": 0.06}, {"state": "the path's end", "is": "a minimum", "energy_eV": -0.41, "lengths_Å": {"Sb73–Ga8": 2.65, "H74–Sb4": 1.77, "Sb73–H74": 3.62}, "stiff_vibrations_per_cm": [1637, 1893, 1920], "bonded_neighbours_Å": {"Sb4": "H74 1.77, Ga7 2.63, Ga16 2.67, Ga8 3.31", "Ga8": "H74 1.89, Sb5 2.63, Sb20 2.64, Sb73 2.65, Sb4 3.31", "Sb73": "H75 1.71, H76 1.72, Ga8 2.65", "H74": "Sb4 1.77, Ga8 1.89"}, "bader_charges_e": {"Sb4": 0.12, "Ga8": 0.39, "Sb73": 0.55, "H74": -0.38, "sum over the atoms from the gas": -0.47}, "gap_eV": {"r²SCAN+rVV10": 1.37, "HSE06-D3(BJ)": 1.73}, "dipole_e_Å": 0.0, "other_bonds_since_the_reactants": "Ga8–H74 formed, and Sb4–Ga8 parted"}]}, "structures": {"about": "Positions in Å of the reacting groups and the atoms that hold them, with the vacuum along +z. The slab is periodic in its plane, so two bonded atoms may be printed a cell apart. The minima and saddles are r²SCAN+rVV10's.", "the path's start": "Sb4 2.17 4.30 16.31; Sb5 6.48 4.26 16.27; Ga7 0.01 5.57 15.54; Ga8 4.33 5.66 15.62; Ga16 2.15 3.03 13.96; Sb20 4.32 7.56 13.82; Sb73 5.28 7.31 18.54; H74 4.44 7.12 17.01; H75 4.12 8.47 19.02; H76 4.33 6.04 19.20", "the saddle": "Sb4 2.14 4.21 16.27; Sb5 6.46 4.22 16.31; Ga7 -0.02 5.53 15.55; Ga8 4.49 5.86 15.80; Ga16 2.18 3.03 13.88; Sb20 4.29 7.55 13.83; Sb73 4.41 7.31 18.21; H74 3.19 5.91 16.91; H75 2.73 7.51 18.47; H76 4.42 5.86 19.13", "the path's end": "Sb4 2.06 4.23 16.23; Sb5 6.45 4.28 16.31; Ga7 -0.11 5.54 15.52; Ga8 4.69 6.23 16.08; Ga16 2.11 2.95 13.89; Sb20 4.37 7.58 13.83; Sb73 4.02 7.46 18.33; H74 3.08 5.47 15.47; H75 2.37 7.10 18.06; H76 4.23 5.97 19.16"}, "run_times": ["relaxations with the learned potential PET-MAD and D3(BJ) (72 atoms): 19 s on 8 vCPUs (AMD EPYC).", "search for the step's paths with the learned potential PET-MAD and D3(BJ) (76 atoms): 1,349 s on 16 vCPUs (Intel Xeon).", "r²SCAN+rVV10 relaxation in our DFT code, with the learned potential PET-MAD choosing the steps, 7 runs (72 to 76 atoms): 101 to 261 s each on 16 vCPUs (AMD EPYC, Intel Xeon).", "r²SCAN+rVV10 single point in our DFT code, with a search for lower electronic states, 10 runs (72 to 76 atoms): 115 to 418 s each on 16 vCPUs (AMD EPYC, Intel Xeon).", "r²SCAN+rVV10 relaxation of a molecule in our DFT code, with the learned potential PET-MAD choosing the steps (4 atoms): 17 s on 8 vCPUs (AMD EPYC).", "r²SCAN+rVV10 single point of a molecule in our DFT code, with a search for lower electronic states (4 atoms): 16 s on 8 vCPUs (AMD EPYC).", "r²SCAN+rVV10 search for saddles and their ends in our DFT code, with the learned potential PET-MAD choosing the steps (76 atoms): 1,658 s on 16 vCPUs (Intel Xeon).", "search for the lowest product with the learned potential PET-MAD and D3(BJ) (76 atoms): 154 s on 16 vCPUs (Intel Xeon).", "rev-vdW-DF2 single point in our DFT code, with a search for lower electronic states, 2 runs (72 to 76 atoms): 122 to 172 s each on 16 vCPUs (AMD EPYC 9755, Intel Xeon).", "RPBE single point in our DFT code, with a search for lower electronic states, 2 runs (72 to 76 atoms): 70 to 173 s each on 16 vCPUs (AMD EPYC, AMD EPYC 9755).", "HSE06-D3(BJ) single point in our DFT code, with a search for lower electronic states, 2 runs (72 to 76 atoms): 30 s each on one H100.", "ωB97M-V single point in our DFT code, with a search for lower electronic states, 2 runs (72 to 76 atoms): 83 s each on one H100.", "rev-vdW-DF2 single point of a molecule in our DFT code, with a search for lower electronic states (4 atoms): 13 s on 8 vCPUs (AMD EPYC).", "RPBE single point of a molecule in our DFT code, with a search for lower electronic states (4 atoms): 8 s on 8 vCPUs (AMD EPYC).", "HSE06-D3(BJ) single point of a molecule in our DFT code, with a search for lower electronic states (4 atoms): 15 s on 8 vCPUs (AMD EPYC).", "ωB97M-V single point of a molecule in our DFT code, with a search for lower electronic states (4 atoms): 74 s on 8 vCPUs (Intel Xeon).", "rev-vdW-DF2 single points on 3 structures in our DFT code, with a search for lower electronic states (76 atoms): 349 s on 16 vCPUs (AMD EPYC).", "RPBE single points on 3 structures in our DFT code, with a search for lower electronic states (76 atoms): 724 s on 16 vCPUs (Intel Xeon).", "HSE06-D3(BJ) single points on 3 structures in our DFT code, with a search for lower electronic states (76 atoms): 89 s on one H100.", "ωB97M-V single points on 3 structures in our DFT code, with a search for lower electronic states (76 atoms): 244 s on one H100.", "r²SCAN+rVV10 force constants by finite differences in our DFT code, 4 runs (72 to 76 atoms): 545 to 1,796 s each on 16 vCPUs (AMD EPYC, Intel Xeon).", "r²SCAN+rVV10 force constants by finite differences in our DFT code (4 atoms): 52 s on 8 vCPUs (AMD EPYC)."]}